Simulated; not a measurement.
{"formula": "Co6Sn4B", "space_group": "P6_3/mmc", "property": "surface energy and work function", "of": {"face": "(0 0 0 1)", "termination": "half a plane of Sn, with 3 Co at 2.11 Å beneath it as cut"}, "method": {"name": "r²SCAN on a slab", "program": "dft"}, "notes": ["The cut leaves half of one plane on each side, and a face that ends in a whole plane can have very different values.", "The cut breaks 24.9 Co–Sn (2.59 to 2.61 Å) and 4.2 Sn–Sn (3.04 Å) bonds per nm², for the two new faces together.", "The slab is bare and stoichiometric. A learned potential (PET-OMat) chose its cut and starting positions, from which r²SCAN relaxed it.", "The values leave out spin–orbit coupling.", "The remaining notes are on the crystal's structure and ground state.", "r²SCAN puts the magnetic metals Cr, Fe and Co too low in energy beside many of their compounds, so one that has been made can seem unstable, most of all where that element is among its competing phases. r²SCAN puts grey tin, the reference for Sn, about 0.1 eV per atom too far below white tin, the metal (against the real difference in Mehl et al., arXiv:2010.07168). So a metal's formation energy can be about 0.1 eV too high for each Sn atom, as our fit to measured intermetallics also finds, with a wide scatter. That changes its energy above the hull only where elemental Sn is a competing phase."], "caution": "Some of these results are doubtful; see the notes after them.", "structure": {"cell": {"a": 5.27, "c": 13.141}, "sites": [["Co", "12k", 0.1683, 0.3366, 0.0897], ["Sn", "2b", 0, 0, 0.25], ["Sn", "2c", "1/3", "2/3", 0.25], ["Sn", "4f", "1/3", "2/3", 0.579], ["B", "2a", 0, 0, 0]], "relaxed_in": "r²SCAN", "starting_structure": "a guess, made by putting other elements into another crystal's structure, and relaxing or resizing it with learned potentials", "slab": {"atoms": 44, "thickness_A": 13.1, "surface_cell": {"a": 5.28, "b": 9.12, "gamma": 90.0}}}, "values": {"surface_energy_J_per_m2": null, "work_function_eV": null}, "ground_state": {"method": "r²SCAN", "program": "dft", "energy_above_hull_meV_per_atom": 71, "magnetic_order": "antiferromagnetic"}, "notes_on_the_results": {"notes": ["The slab, or the cell that it's set against, may not have kept the crystal's state of spins and orbitals. So its figures are unreliable, and none is given as a value.", "The remaining notes are on the crystal's structure and ground state.", "DFT often gives a metal weak moments that the real one lacks, so this one's may not be real."], "on_the_method": {"known_error": "None applies, since it gives no value."}}, "run_times": {"this_property": ["The learned potential PET-OMat, first guess at the structure, which DFT may not use (44 atoms): 10 s on 4 vCPUs (Intel Xeon).", "The learned potential PET-OMat, screening and relaxations of candidate slabs, 3 runs (at most 96 atoms): from 54 s (1 face) to 94 s (4 faces) on 16 vCPUs, summing to 3.9 min.", "r²SCAN relaxation in a fixed cell, 5 runs (spin-polarised, cell with vacuum): from 3.2 min (44 atoms, 28 k-points, 5 steps) to 16 min (88 atoms, 21 k-points, 6 steps) on 16 vCPUs (Intel Xeon), summing to 49 min.", "r²SCAN single point, 8 runs (spin-polarised): from 4.1 min (44 atoms, 66 k-points, cell with vacuum) to 19 min (88 atoms, 44 k-points, cell with vacuum) on 16 vCPUs, summing to 60 min.", "Together these used 30 vCPU-hours.", "These runs were for 5 cuts of its faces together."]}}